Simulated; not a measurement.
{"formula": "YPt5Sn2", "space_group": "Immm", "property": "relaxed structure and formation energy", "method": {"name": "r²SCAN", "program": "our DFT code", "known_error": "On alloys and other crystals with few anions or none in our tests, it missed measured formation enthalpies by 0.05 eV per atom and volumes by 1.5% on average. Its competing phases and elements may have used any of our builds. Put on one zero, their energies agreed within 0.13 meV per atom in nine of ten, but about one magnetic run in fifty ended in another state."}, "notes": ["The values with spin–orbit coupling rest on a further run, with no atom moved. All the others leave it out. In our tests on six compounds, our DFT code and VASP differed by 0.01 eV per atom on average in the coupling's effect on the formation energy.", "The hull is built from a list of measured and predicted phases of these elements, in the same method. Most of those were relaxed by a learned potential and then loosely by DFT, which in a few left the potential's cell as it was.", "In our tests the cohesive energies of 22 transition metals missed by 0.4 eV per atom on average, and a compound carries its elements' errors in proportion.", "The states at the Fermi level are averaged over about 0.1 eV.", "A label such as Pt1 counts that element's sites, in the structure's order.", "The formation energy is relative to hcp Y (ferromagnetic in r²SCAN, unlike the real metal; the moments lower that metal by about 40 meV per Y atom), fcc Pt and grey Sn.", "Our list of phases has no other structure of this formula, so none was compared.", "r²SCAN puts grey tin, the reference for Sn, about 0.1 eV per atom too far below white tin, the metal (against the real difference in Mehl et al., arXiv:2010.07168). So a metal's formation energy can be about 0.1 eV too high for each Sn atom, as our fit to measured intermetallics also finds, with a wide scatter. That changes its energy above the hull only where elemental Sn is a competing phase."], "caution": "Some of these results are doubtful; see the notes after them.", "values": {"formation_energy_eV_per_atom": -0.759, "energy_above_hull_meV_per_atom": 73, "cohesive_energy_eV_per_atom": 5.64, "band_gap_eV": 0.0, "states_at_fermi_level_per_eV_per_atom": 0.3, "unenhanced_sommerfeld_coefficient_mJ_per_K2_per_mol_of_atoms": 0.7, "density_g_per_cm3": 14.16, "volume_Å3_per_atom": 19.08, "magnetic_order": "none", "formation_energy_with_spin_orbit_eV_per_atom": -0.715, "band_gap_with_spin_orbit_eV": 0.0, "states_at_fermi_level_with_spin_orbit_per_eV_per_atom": 0.32, "dimensions_of_bonding": 3, "is_polar": false, "nearest_neighbours_Å": {"Pt–Sn": 2.64, "Y–Pt": 2.82}, "neighbours": {"Y": "10 Pt (2 at 2.82 and 8 at 2.95 Å)", "Pt1": "2 Sn at 2.75 Å, 2 Y at 2.82 Å and 8 Pt at 2.91 Å", "Pt2": "3 Sn (1 at 2.64 and 2 at 2.82 Å), 5 Pt (1 at 2.74, 3 at 2.91 and 1 at 2.95 Å) and 2 Y at 2.95 Å", "Sn": "7 Pt (2 at 2.64, 1 at 2.75 and 4 at 2.82 Å)"}, "shortest_distances_of_other_pairs_Å": {"Sn–Sn": 3.64, "Y–Sn": 3.94}, "lowest_mixture_of_other_formulas": [{"formula": "PtSn", "space_group": "P6_3/mmc", "share_of_atoms": 0.5, "formation_energy_eV_per_atom": -0.607, "structure_is_from": "the Materials Project"}, {"formula": "YPt3", "space_group": "Pm-3m", "share_of_atoms": 0.5, "formation_energy_eV_per_atom": -1.057, "structure_is_from": "the Materials Project"}], "energy_above_that_mixture_meV_per_atom": 73}, "structure": {"cell": {"a": 4.204, "b": 5.647, "c": 12.86}, "sites": [["Y", "2a", 0, 0, 0], ["Pt", "2d", 0.5, 0, 0.5], ["Pt", "8l", 0, 0.2426, 0.3854], ["Sn", "4j", 0.5, 0, 0.2861]], "relaxed_in": "r²SCAN", "before_relaxation": {"source": "a guess, made by putting other elements into a known structure and scaling its cell", "space_group": "Immm", "cell": {"a": 4.15, "b": 7.43, "c": 10.206}, "sites": [["Y", "2a", 0, 0, 0], ["Pt", "2d", 0.5, 0, 0.5], ["Pt", "8l", 0, 0.197, 0.3557], ["Sn", "4j", 0.5, 0, 0.2505]]}}, "notes_on_the_results": {"notes": ["DFT reaches this structure both by itself and after a learned potential has taken the relaxation's first steps. No distortion of lower symmetry was looked for, except any that an order of spins or orbitals brings, so the crystal may be unstable against one.", "The crystal's relaxation moved far from the starting structure.", "No lower state came from starting with parallel or opposed spins."]}, "run_times": {"relaxation_and_ground_state": ["The learned potential PET-MAD, first guess at the structure, which DFT may not use (8 atoms): 11 s on 4 vCPUs (AMD EPYC).", "Our DFT code, r²SCAN single point, 8 runs (8 atoms): from 10 s (240 k-points, light settings) to 24 s (576 k-points) on 4 vCPUs (AMD EPYC), summing to 1.9 min.", "Our DFT code, r²SCAN single point, 4 runs (16 atoms, spin-polarised, light settings): from 13 s (120 k-points) to 19 s (144 k-points) on 16 vCPUs (AMD EPYC), summing to 64 s.", "Our DFT code, r²SCAN relaxation (8 atoms, 243 k-points, 5 steps): 9 s on 16 vCPUs (AMD EPYC).", "Our DFT code, r²SCAN relaxation, 2 runs (8 atoms): 11 s (120 k-points, 3 steps) and 35 s (128 k-points, 13 steps) on 4 vCPUs (AMD EPYC).", "Our DFT code, r²SCAN single point with band energies (8 atoms, 320 k-points, bands at 249 k-points): 11 s on 16 vCPUs (AMD EPYC).", "Our DFT code, r²SCAN single point with density of states (8 atoms, 135 k-points, 1,080-point k-mesh for the density of states): 25 s on 4 vCPUs (AMD EPYC).", "Our DFT code, r²SCAN+SOC single point with density of states (8 atoms, 135 k-points, 1,080-point k-mesh for the density of states): 27 s on 16 vCPUs (AMD EPYC).", "Together these used 42 vCPU-minutes."]}}